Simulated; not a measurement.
{"formula": "NaSbS2", "space_group": "C2/c", "property": "point defect", "of": {"defect": "S vacancy"}, "method": {"name": "DD-RSH-CAM supercell at one k-point, with the atoms held where r²SCAN left them after a search in PBEsol, and corrected for its size", "program": "VASP 6.6.1, with our DFT code for the band gap and the permittivities, our DFT code for the step to the valence-band top, and pydefect 0.10.1 for the correction", "known_error": "Seven anion vacancies' levels were 0.2 eV from measured ones on average. Any check of this hybrid's levels against measurement, here or in the notes, used r²SCAN's step from the supercell's highest filled level to the valence-band top. None was repeated with the hybrid's own step, which is used here. That step is calculated in our DFT code, and is taken to be the same in VASP."}, "notes": ["The remaining notes are on the crystal's structure and ground state.", "The gap in r²SCAN is typically 20 to 30% too narrow, by our tests."], "caution": "Some of these results are doubtful; see the notes after them.", "values": {"host_band_gap_eV": 1.82, "stable_charges": null, "transition_levels": [{"charges": "+2/0", "above_valence_band_eV": 0.48, "below_conduction_band_eV": 1.34}]}, "structure": {"cell": {"a": 8.285, "b": 8.328, "c": 6.863, "beta": 124.58}, "sites": [["Na", "4e", 0, 0.1343, 0.25], ["Sb", "4e", 0, 0.6015, 0.25], ["S", "8f", 0.2213, 0.4114, 0.2407]], "relaxed_in": "r²SCAN", "starting_structure": "a measured one from the Crystallography Open Database"}, "ground_state": {"method": "r²SCAN", "program": "our DFT code", "energy_above_hull_meV_per_atom": 0, "magnetic_order": "none"}, "notes_on_the_results": {"notes": ["Charges from +2 to 0 were calculated, in a supercell of 48 atoms whose images lie 10.8 Å apart. There, at one mean-value k-point, away from Γ, VASP relaxed eight defect structures with PBEsol, and then, with r²SCAN, the best at each charge that the defect held. A relaxation stops, often at its first step in the second functional, once it is predicted to gain under 4 meV more in the first or 8 meV in the second, and that gain is counted. One that runs out of steps may have up to 50 meV left. The size correction (after Kumagai and Oba) uses a static permittivity of 9 to 54 by axis. Of two sites it is on the one that is lowest at a charge of +2, by 0.05 eV in PBEsol. Its other charges were started only there, and on another site its levels may differ.", "VASP then ran DD-RSH-CAM on three of the defect's structures and on the perfect cell, with the atoms held. Those are the states that were stable in r²SCAN or might become so, and the hybrid hasn't tested any other charge. The valence-band top is the perfect cell's highest level, moved by DD-RSH-CAM's own step from its k-point to the true top, and the gap of 1.8 eV is DD-RSH-CAM's by our DFT code. These values leave out spin–orbit coupling, which narrows the ground state's gap by 0.05 eV. The step from the perfect cell's highest filled level to the valence-band top is 0.33 eV, by two DD-RSH-CAM runs in our DFT code on r²SCAN's structures: the perfect supercell at its one k-point, and the crystal's own cell on a k-mesh. Having only one k-point shifts that level, usually downwards through the exact exchange, and counting the step from it cancels that error. DD-RSH-CAM's share of exact exchange falls from 100% at short range to 15% at long range, which is the inverse of the crystal's electronic permittivity, and is half way between at 0.4 Å.", "The study in r²SCAN has these doubts. A separate search, for the crystal's doping limits, found this defect lower, with a formation energy at the valence-band top of 3.31 eV at a charge of −2. So which charges are stable isn't settled, nor is any level or energy that this undercuts. With the Fermi level at the conduction-band bottom, Sb on S's site and a distant vacancy of Sb together cost 1.7 eV less, so there this vacancy may turn into such a pair. The hybrid ran only on its structures, so a level beside a charge of −2 isn't settled here either.", "As the Fermi level rises through the gap, the defect's charge seems to go from +2 to 0. (+2/0) lies 0.48 eV above the valence-band top and 1.34 eV below the conduction-band bottom. It takes more than one electron at once, but there the charge +1 lies 0.06 eV higher, so near that a negative U isn't shown. No negative state was found to be stable in the gap.", "Counting from the valence-band top, the study from r²SCAN's energies, in HSE06's gap of 1.6 eV, has (+2/0) at 0.31 eV. That puts (+2/0) 1.26 eV below HSE06's conduction-band bottom.", "At a charge of +2, its 2 nearest Sb (at first 2.45 to 2.78 Å away) move by 0.2 to 0.5 Å outwards, and its 3 nearest Na (at first 2.92 to 2.97 Å away) move about 0.2 Å outwards. At a charge of 0, its 2 nearest Sb (at first 2.45 to 2.78 Å away) move about 0.3 Å inwards, and its 3 nearest Na (at first 2.92 to 2.97 Å away) move about 0.2 Å outwards.", "At a charge of +2, DD-RSH-CAM leaves a force of 0.8 eV/Å, net of any in the perfect cell, on an atom, so that state might gain up to some tenths of an eV by relaxing.", "No run was made at a negative charge, since the search stops where PBEsol shows no level of the defect's own for more electrons, so such a state isn't ruled out.", "The remaining notes are on the crystal's structure and ground state.", "The crystal's relaxation began in space group P-1 with 8 atoms in the primitive cell, and ended within 0.03 Å of the higher symmetry of space group C2/c."]}, "run_times": {"this_property": ["Our DFT code, r²SCAN DFPT permittivity and Born charges with their ground state (8 atoms, 150 k-points, 448-point k-mesh for the density and further k-points of its own for the field's response): 2.5 min on 16 vCPUs (AMD EPYC).", "Our DFT code, RPA@r²SCAN dielectric matrix at one q-point with its ground state (8 atoms, 4 k-points, 813 empty bands, 150 eV screening cutoff): 19 s on 16 vCPUs (AMD EPYC).", "Our DFT code, DD-RSH-CAM single point (8 atoms, 100 k-points): 2.0 min on 16 vCPUs (AMD EPYC).", "Our DFT code, DD-RSH-CAM's screened stand-in single point with band energies (8 atoms, 100 k-points, bands at 2 k-points): 2.7 min on 16 vCPUs (Intel Xeon).", "Our DFT code, r²SCAN single point, 2 runs (8 atoms): 5 s (4×4×4 k-mesh) and 21 s (240 k-points) on 4 vCPUs (Intel Xeon 6975P-C).", "Our DFT code, r²SCAN single point with band energies, 2 runs (8 atoms): 7 s (100 k-points, bands at 4 k-points) and 15 s (4×4×4 k-mesh, bands at 198 k-points) on 4 vCPUs (Intel Xeon 6975P-C).", "Our DFT code, HSE06 single point with band energies (8 atoms, 100 k-points, bands at 2 k-points): 1.7 min on 16 vCPUs (AMD EPYC).", "Our DFT code, r²SCAN DFPT Γ-point phonons, permittivity and Born charges with their ground state (8 atoms, 150 k-points, 448-point k-mesh for the density and further k-points of its own for the field's response): 2.0 min on 16 vCPUs (AMD EPYC).", "pydefect, finite-size charge corrections, 9 runs: 2 to 3 s each on 4 vCPUs (AMD EPYC), summing to 19 s.", "Our DFT code, DD-RSH-CAM single point of the perfect supercell for the step to the valence-band top (48 atoms, 1 k-point): 12 s on 16 vCPUs (Intel Xeon).", "Our DFT code, DD-RSH-CAM single point with band edges for the step to the valence-band top (8 atoms, 125 k-points): 26 s on 16 vCPUs (Intel Xeon).", "Its runs, timed or not, include those on the perfect crystal, and the semilocal search for the defect's structures."]}}